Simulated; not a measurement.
{"formula": "Sc2In4O9", "space_group": "P-3c1", "property": "Seebeck coefficient against doping and temperature", "of": {"carriers": "electrons"}, "method": {"name": "Boltzmann equation at a constant relaxation time, on HSE06's bands with spin–orbit coupling, as our own script fitted them to its levels and r²SCAN's", "program": "The DFT code and BoltzTraP2 26.3.1", "known_error": "In our only tests with gaps over 1 eV in r²SCAN, on three oxides and TiCoSb, whose gaps reach 2.2 eV, it fell short of all 14 measured coefficients, typically by a third."}, "notes": ["BoltzTraP2 interpolated the bands from 82 k-points that symmetry leaves distinct, and misses further points near the edges by about 4 meV.", "Each mass is that of one parabolic band with as many electrons and the same conductivity or Seebeck coefficient.", "The values without an axis are for grains of all orientations side by side.", "While one sign of carrier conducts, the coefficient depends on how the relaxation time changes with energy, and not on its length. The second set of values has scattering in proportion to the density of states, which in doped crystals missed measurements by more, nearly always falling short, and sometimes had the wrong sign.", "The highest power factor is sought among the dopings of 10¹⁷ to 10²¹ per cm³ that give the coefficient the carriers' own sign, and leave the Fermi level within 0.5 eV of the gap.", "Doping only moves the Fermi level in the static crystal's bands, which is crude at 10²¹ per cm³. Phonon drag and polarons are left out, and whether the crystal can be so doped or so heated isn't calculated.", "The remaining notes are on the crystal's structure and ground state.", "The gap in r²SCAN is typically 20 to 30% too narrow, by our tests."], "caution": "Some of these results are doubtful; see the notes after them.", "values": {"net_doping_per_cm3": [1e+18, 1e+19, 1e+20, 1e+21], "seebeck_coefficient_microvolt_per_K": {"300 K": [-349, -164, -49, null], "600 K": [-440, -247, -92, null], "900 K": [-495, -300, -126, null]}, "seebeck_coefficient_with_scattering_by_density_of_states_microvolt_per_K": {"300 K": [-300, -124, -33, null], "600 K": [-389, -200, -62, null], "900 K": [-443, -250, -87, null]}, "seebeck_coefficient_by_axis_microvolt_per_K": {"a": {"300 K": [-349, -165, -46, null], "600 K": [-440, -247, -88, null], "900 K": [-493, -298, -124, null]}, "c": {"300 K": [-349, -163, -56, null], "600 K": [-441, -248, -99, null], "900 K": [-499, -304, -131, null]}}, "conductivity_over_relaxation_time_1e18_per_ohm_m_s": {"300 K": [0.085, 0.85, 7.8, null], "600 K": [0.083, 0.82, 7.8, null], "900 K": [0.08, 0.8, 7.7, null]}, "conductivity_over_relaxation_time_by_axis_1e18_per_ohm_m_s": {"a": {"300 K": [0.088, 0.88, 8.2, null], "600 K": [0.086, 0.85, 8.0, null], "900 K": [0.083, 0.83, 7.9, null]}, "c": {"300 K": [0.078, 0.78, 7.2, null], "600 K": [0.076, 0.75, 7.4, null], "900 K": [0.075, 0.74, 7.4, null]}}, "fermi_level_above_the_conduction_band_bottom_eV": {"300 K": [-0.04, 0.04, 0.23, null], "600 K": [-0.13, 0.0, 0.22, null], "900 K": [-0.25, -0.06, 0.2, null]}, "conductivity_mass_in_electron_masses": {"300 K": [0.33, 0.33, 0.36, null], "600 K": [0.34, 0.34, 0.36, null], "900 K": [0.35, 0.35, 0.37, null]}, "seebeck_mass_in_electron_masses": {"300 K": [0.32, 0.32, 0.36, null], "600 K": [0.33, 0.33, 0.35, null], "900 K": [0.34, 0.34, 0.35, null]}, "highest_power_factor_over_relaxation_time_1e10_W_per_m_K2_s": {"300 K": 2.3, "600 K": 6.8, "900 K": 12}, "doping_at_that_power_factor_per_cm3": {"300 K": 1e+19, "600 K": 6e+19, "900 K": 9e+19}, "seebeck_coefficient_at_that_power_factor_microvolt_per_K": {"300 K": -138, "600 K": -121, "900 K": -136}, "gap_of_these_bands_eV": 4.01}, "structure": {"cell": {"a": 5.441, "c": 14.524}, "sites": [["Sc", "4c", 0, 0, 0.1448], ["In", "4d", "1/3", "2/3", 0.0233], ["In", "4d", "1/3", "2/3", 0.3096], ["O", "6f", 0.2903, 0, 0.25], ["O", "12g", 0.0359, 0.3604, 0.9161]], "relaxed_in": "r²SCAN", "starting_structure": "a calculated one from the Alexandria database"}, "ground_state": {"method": "r²SCAN", "program": "dft", "energy_above_hull_meV_per_atom": 41, "magnetic_order": "none"}, "notes_on_the_results": {"notes": ["The bands are r²SCAN's, corrected by a fit to HSE06's own levels at 33 k-points. Near the edges the fit misses a point that is left out of it by about 4 meV, on average.", "The bands have a gap of 4.01 eV, against a gap of 3.06 eV in r²SCAN with spin–orbit coupling.", "Within 0.3 eV of their bottom, the conduction bands have minima at Γ (one valley).", "A null Seebeck coefficient at one doping is where the Fermi level would lie over 0.5 eV beyond the gap, which wasn't calculated."]}, "run_times": {"this_property": ["r²SCAN+SOC single point with band energies, 5 runs (30 atoms, 36 k-points): from 12 s (bands at 3 k-points) to 41 s (bands at 41 k-points) on 16 vCPUs (AMD EPYC), summing to 2.5 min.", "Gaussian-process model of a hybrid's correction to the bands, 3 runs: 1 to 2 s each on 4 vCPUs (Intel Xeon), summing to 4 s.", "HSE06+SOC single point with band energies, 5 runs (30 atoms, 9 k-points, bands at 6 k-points, light settings): 1.8 to 2.2 min each on 32 vCPUs (AMD EPYC), summing to 9.7 min.", "BoltzTraP2, band interpolation and Boltzmann transport (30 atoms, 22 bands, 82 irreducible k-points): 4 s on 4 vCPUs (Intel Xeon).", "BoltzTraP2, band interpolation and search for valleys (30 atoms, 22 bands, 82 irreducible k-points): 3 s on 4 vCPUs (Intel Xeon).", "Together these used 5.8 vCPU-hours."]}}